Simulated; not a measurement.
{"formula": "Li9Ge4", "space_group": "Cmcm", "property": "electric field gradients and quadrupole couplings", "method": {"name": "r²SCAN", "program": "dft", "known_error": "In our tests on 74 crystals, 83 quadrupole couplings of various elements lay typically 10% from the measured ones, and within 25% four times in five, though small ones can be far off."}, "notes": ["The gradients are for atoms at rest. Vzz is the tensor's principal value of largest size. A coupling is the size of eQVzz/h, for the isotope's tabulated quadrupole moment Q (Stone, IAEA, INDC(NDS)-0833, 2021). A site's number counts its element's sites in the structure's order.", "The remaining notes are on the crystal's structure and ground state.", "The crystal's structure is within 0.1 Å of space group P6_3/mmc.", "A real form can lie above another if it is made at high pressure or temperature. DFT can also misrank two forms, as r²SCAN puts rutile above anatase, and hcp Co above bcc."], "caution": "Some of these results are doubtful; see the notes after them.", "values": {"sites": {"Li1": {"Vzz_1e21_V_per_m2": -0.01}, "Li2": {"Vzz_1e21_V_per_m2": -0.05, "asymmetry": 0.04, "Vzz_axis": "along c (towards a neighbouring Li)", "isotope": "7Li", "quadrupole_coupling_size_MHz": 0.048, "highest_NQR_line_MHz": 0.024}, "Li3": {"Vzz_1e21_V_per_m2": 0.03}, "Li4": {"Vzz_1e21_V_per_m2": 0.03}, "Li5": {"Vzz_1e21_V_per_m2": 0.11, "asymmetry": 0.0, "Vzz_axis": "along c (towards a neighbouring Ge)", "isotope": "7Li", "quadrupole_coupling_size_MHz": 0.109, "highest_NQR_line_MHz": 0.054}, "Ge1": {"Vzz_1e21_V_per_m2": -2.29, "asymmetry": 0.04, "isotope": "73Ge", "quadrupole_coupling_size_MHz": 10.9, "highest_NQR_line_MHz": 1.81}, "Ge2": {"Vzz_1e21_V_per_m2": 4.97, "asymmetry": 0.02, "isotope": "73Ge", "quadrupole_coupling_size_MHz": 23.6, "highest_NQR_line_MHz": 3.93}}}, "structure": {"cell": {"a": 4.442, "b": 7.685, "c": 23.584}, "sites": [["Li", "4c", 0, 0.1678, 0.25], ["Li", "8f", 0, 0.1674, 0.1312], ["Li", "8f", 0, 0.1671, 0.0164], ["Li", "8f", 0, 0.1662, 0.5937], ["Li", "8f", 0, 0.5011, 0.1751], ["Ge", "8f", 0, 0.1654, 0.6997], ["Ge", "8f", 0, 0.5004, 0.0538]], "relaxed_in": "r²SCAN", "starting_structure": "a measured one from the Crystallography Open Database"}, "ground_state": {"method": "r²SCAN", "program": "dft", "energy_above_hull_meV_per_atom": 11, "magnetic_order": "none"}, "notes_on_the_results": {"notes": ["At Ge1 and Ge2, a coarser mesh of k-points may change the gradient by up to a quarter, or by 0.04 × 10²¹ V/m² where it is small.", "At Li1 the asymmetry comes out as 0.06, with Vzz along c (towards a neighbouring Li), and 7Li's coupling and highest NQR line as 0.011 and 0.005 MHz. Only Vzz is given as a value, and it shows only that the gradient is near zero, since in a metal so small a one may be mostly the k-mesh's noise.", "At Li3 the asymmetry comes out as 0.07, with Vzz along c (towards a neighbouring Li), and 7Li's coupling and highest NQR line as 0.03 and 0.015 MHz. Only Vzz is given as a value, and it shows only that the gradient is near zero, since in a metal so small a one may be mostly the k-mesh's noise.", "At Li4 the asymmetry comes out as 0.01, with Vzz along c (along its bonds to Ge and Li), and 7Li's coupling and highest NQR line as 0.029 and 0.015 MHz. Only Vzz is given as a value, and it shows only that the gradient is near zero, since in a metal so small a one may be mostly the k-mesh's noise.", "The remaining notes are on the crystal's structure and ground state.", "The crystal's relaxation moved far from the starting structure.", "Its volume ends 7% smaller than in the measured structure from which it began, which is beyond the usual error.", "The crystal lies 11 meV per atom above another structure of this formula, one built by analogy with a form of Li₉Si₄, in space group C2/m."]}, "run_times": {"this_property": ["r²SCAN single point with electric field gradients, 2 runs (26 atoms): 10 s (144 k-points) and 17 s (288 k-points) on 16 vCPUs (AMD EPYC)."]}}